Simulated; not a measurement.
{"formula": "Ti7WN8", "space_group": "Fm-3m", "property": "barrier to an atom's migration", "of": {"atom": "N", "mechanism": "vacancy", "path": "the easiest"}, "method": {"name": "r²SCAN in a supercell, on paths from nudged elastic bands in the learned potential PET-MAD", "program": "The DFT code, with UPET 0.3.1 and ASE 3.30 for the paths"}, "notes": ["The barrier is the least energy, above the lowest form of one isolated vacancy, at which the hops that were found join into an endless path. The energy to make the vacancy, its binding to other defects, and zero-point motion are left out.", "The supercell has 64 atoms and repeats every 8.5 Å, with the crystal's lattice held. The vacancy is neutral, since the crystal is a metal.", "The potential's own values and the size corrections come from structures that the learned potential PET-MAD relaxed and DFT didn't. The potential was trained on r²SCAN.", "Each energy has its own size correction, for the strain between the defect and its periodic copies, which the potential finds in a cell of 256 atoms.", "An element's sites are numbered in the order in which the structure lists them.", "Fixed settings of the search for hops, unless a run says otherwise: BFGS relaxes the defect's forms to 0.015 eV/Å or for 150 steps, whichever comes first. A band starts with 5 to 9 images between its ends, and has springs of 1 eV/Å² and the improved tangent. FIRE moves it to 0.3 eV/Å or for 25 steps, and then, with its top image climbing and looser limits for the others, to 0.04 eV/Å or for 80 steps. A band that passes a resting place is split there. A top image that hasn't settled is then moved on its own, by BFGS. A hop is given up if its ends relax to other places, if over 0.12 eV/Å is left on its top image, or if an atom jumps over 2.2 Å between images. In a larger cell BFGS relaxes each form and saddle to 0.01 eV/Å or for 110 steps, with a saddle kept from moving along its band. Any band still running 120 minutes into the search is stopped, and so is any relaxation at 180 minutes.", "Fixed settings of DFT's correction of a hop: it takes up to 10 quasi-Newton steps, which start from the potential's force constants and move no atom over 0.2 Å. They end once the next is predicted to change the energy by under 0.02 eV, or 0.06 after the last that is allowed, and that change is added. A saddle whose first forces reach 0.15 eV/Å (rms) is also tested by a step off it, if any step is left.", "The values leave out spin–orbit coupling."], "caution": "Some of these results are doubtful; see the notes after them.", "structure": {"cell": {"a": 8.484}, "sites": [["Ti", "4a", 0, 0, 0], ["Ti", "24d", 0, 0.25, 0.25], ["W", "4b", 0.5, 0.5, 0.5], ["N", "8c", 0.25, 0.25, 0.25], ["N", "24e", 0.247, 0, 0]], "relaxed_in": "r²SCAN", "starting_structure": "an ordered model of a disordered alloy, made by putting other elements into a structure from the Materials Project or the Crystallography Open Database and relaxing it with the learned potential PET-OMat"}, "values": {"barrier_eV": 3.36, "path_crosses_the_crystal": "in all three directions", "hops_calculated_in_DFT": [{"between": "N2 and N2", "length_Å": 2.96, "direction": "along ⟨110⟩", "saddle_above_the_lowest_form_eV": 2.93}, {"between": "N2 and N2", "length_Å": 3.04, "direction": "along ⟨110⟩", "saddle_above_the_lowest_form_eV": 3.36}, {"between": "N2 and N1", "length_Å": 3.0, "direction": "along ⟨110⟩", "saddle_above_the_lowest_form_eV": 3.52}], "neighbours_of_the_moving_atom": {"at_the_limiting_saddle": "3 Ti at 1.83 to 2.05 Å and 1 W at 1.86 Å", "nearest_other_atom_there": "N at 2.35 Å", "nearest_Ti_there_had_they_not_moved": "1.50 to 2.24 Å", "nearest_Ti_when_it_is_on_its_lattice_site": "5 at 2.12 Å"}, "size_correction_in_the_barrier_eV": -0.23, "by_the_learned_potential_alone": {"barrier_eV": 3.4, "energies_along_the_limiting_hop_without_size_correction_eV": [0.0, 1.19, 3.11, 3.63, 3.19, 1.29, 0.03], "limiting_hop_bows_by_Å": 0.0}}, "ground_state": {"method": "r²SCAN", "program": "dft", "energy_above_hull_meV_per_atom": 53, "magnetic_order": "none"}, "notes_on_the_results": {"notes": ["In PET-MAD the perfect supercell is slightly unstable: relaxed from small random shifts, its atoms end up to 0.12 Å from their sites, and its energy falls by 6.9 meV per atom, or 0.44 eV in all. The hops are those of the distorted supercell, with one of each kind standing for the rest, though sites that should be alike differ by 0.03 eV.", "As the potential relaxes it, without DFT, the vacancy is lowest at N2. It is 0.88 eV higher at N1.", "On the potential's vacancy and saddle, r²SCAN found forces of 0.26 eV/Å (rms). Relaxing them in r²SCAN moved atoms by up to 0.50 Å. That took 2 steps for the vacancy and 10 steps for the saddle.", "The potential's own barrier is rough, as any over 3 eV is, since a potential learns few cells that are so squeezed.", "In the supercell the potential has 3.63 eV for the saddle that limits its own easiest path, and on the same structures, with no atom moved, a second potential, PET-OMat, has 3.41 eV.", "The search follows a limited number of forms and hops, and can miss a lower path. Of 7 candidate hops, 3 were followed to a saddle."]}, "run_times": {"this_property": ["The learned potential PET-MAD, relaxations and nudged elastic bands for a vacancy's hops (63 atoms, at least 3 paths, minima and saddles relaxed again with 255 atoms): 2.8 min on 16 vCPUs (Intel Xeon).", "The learned potential PET-MAD, finite-difference Hessian to precondition DFT's steps, 4 runs (63 atoms): 52 to 63 s each on 4 vCPUs (AMD EPYC), summing to 4.0 min.", "r²SCAN single point, 24 runs (63 atoms, 5×5×5 k-mesh): 2.0 to 3.3 min each on 16 vCPUs (AMD EPYC), summing to 62 min.", "Together these used 17 vCPU-hours."]}}